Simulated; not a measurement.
{"formula": "Mg2In6Ga", "space_group": "C2/m", "property": "orbital make-up of the electronic states", "method": {"name": "r²SCAN, with Löwdin's projections of the states", "program": "our DFT code", "known_error": "In our tests on 61 crystals, our DFT code and VASP agreed within 0.05 eV on a centre and 1 point on a share nine times in ten, but another choice of orbitals often changes a share by 10 to 60% of itself, and typically moves a centre by 0.1 eV, or by 0.3 for an early metal's d and 0.7 for a metal's p."}, "notes": ["Our DFT code projects the states on free atoms' orbitals, made orthogonal by Löwdin's method, and our own script averages over energy, so counts and shares are approximate.", "A shell's centre is the mean energy of the middle 80% of its filled states, over all its element's atoms, and its marks are the means around their 10% and 90% points. Its count includes its share of the bonds, so a formally empty shell has one too.", "Energies are from the Fermi level, and states are counted down to −17 eV. A shell may have gaps between its marks, so its centre is a mean and needn't be a level. Weight in a distant band can pull a mark far out, and the centre too.", "Densities of states are of both spins, and are converged to about 5%, except beside narrow peaks and in dips. Those at the Fermi level are averaged over about 0.1 eV, so beside a steep edge they take in its tail.", "The rest of the states lies in shells that aren't named, such as most elements' outer s, or in no orbital, as between the atoms. Most metals' empty p shells aren't projected on, so their neighbours' counts and shares take in part of that weight.", "These states are calculated without spin–orbit coupling, which would split In 5p."], "structure": {"cell": {"a": 10.267, "b": 4.473, "c": 9.795, "beta": 108.78}, "sites": [["Mg", "4i", 0.3486, 0, 0.7906], ["In", "4i", 0.0095, 0, 0.6765], ["In", "4i", 0.3256, 0, 0.107], ["In", "4i", 0.3276, 0, 0.4436], ["Ga", "2a", 0, 0, 0]], "relaxed_in": "r²SCAN", "starting_structure": "a calculated one from the Alexandria database"}, "values": {"filled_shells": {"In 5s": {"electrons_per_atom": 1.3, "centre_eV": -4.9, "lower_mark_eV": -8.7, "upper_mark_eV": -1.0}, "In 5p": {"electrons_per_atom": 2.0, "centre_eV": -3.56, "lower_mark_eV": -7.8, "upper_mark_eV": -0.6}, "Ga 4s": {"electrons_per_atom": 1.5, "centre_eV": -5.21, "lower_mark_eV": -8.8, "upper_mark_eV": -1.1}, "Ga 4p": {"electrons_per_atom": 2.1, "centre_eV": -3.28, "lower_mark_eV": -7.4, "upper_mark_eV": -0.6}}, "states_at_the_fermi_level_per_eV_per_atom": 0.38, "mean_states_per_eV_per_atom_in_ranges_from_the_fermi_level": {"−1.5 to 0 eV": 0.39, "−0.3 to 0 eV": 0.38, "0 to 0.3 eV": 0.4, "0 to 1.5 eV": 0.42}, "shares_at_the_fermi_level_percent": {"In 5p": 51, "In 5s": 23, "Ga 4p": 10, "Ga 4s": 4, "the rest": 12}, "states_at_the_fermi_level_per_eV_per_atom_of_its_element": {"In 5s": 0.13, "In 5p": 0.29, "Ga 4s": 0.15, "Ga 4p": 0.33}}, "ground_state": {"method": "r²SCAN", "program": "our DFT code", "energy_above_hull_meV_per_atom": 54, "magnetic_order": "none"}, "notes_on_the_results": {"notes": ["Within 1.5 eV of the Fermi level the density of states, per eV and atom and averaged over about 0.1 eV, is highest (0.46) at +1.00 eV. Within 1.5 eV of the Fermi level it is lowest (0.37) at −1.45 eV."]}, "run_times": {"this_property": ["Our DFT code, r²SCAN single point with density of states (9 atoms, 9×9×9 k-mesh, 17×17×17 k-mesh for the density of states): 97 s on 16 vCPUs (AMD EPYC)."]}}